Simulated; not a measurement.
{"material": "P4/mmm BaNb₄O₆(001) on Fm-3m ScSe(100)", "family": "joints between two conductors", "design": {"substrate": "ScSe", "film": "BaNb4O6", "fit": 1}, "method": "One abrupt interface between two stoichiometric slabs in vacuum, at 0 K, with the film strained to the substrate. Indices are on the axes of each space group's standard setting. Each crystal was relaxed beforehand in r²SCAN+rVV10 in VASP. The learned potential PET-MAD ranked its faces and endings, and with D3 chose the arrangement, and but for magnetic metals and some other magnets set the film's thinning and inner displacements and each slab's far face, which DFT holds as they are. r²SCAN+rVV10 in our DFT code (PAW, 480 eV, dipole correction) relaxed up to 6 Å on each side of the interface, and the same atoms of each slab alone, for up to three pairs of endings. The values are those of the pair with the highest work of separation less the cost of its two cuts, which is the potential's less what the bare slabs gain in DFT.", "check_against_measurements": {"summary": "The works were compared with published values for 30 pairs. The 6 pairs of solid elements, whose values rest on estimated surface energies, were 0.27 J/m² off (root mean square), but the 24 of a metal on a carbide, nitride or boride, mostly measured as liquid drops and then raised by 28% (the median by which the solid metals' calculated surface energies exceed their liquids' measured surface tensions), were 1.3 J/m² too high on average, and their differences hardly beat predicting none (1.15 against 1.26 J/m²). The work functions of 41 faces, nearly all of elements, were 0.31 eV off, and 0.11 eV too low on average. Works between other compounds, and the distance, are unchecked. About a fifth of the library was added after this comparison: most of its magnets, ordered alloys and semimetals, every crystal of over 24 atoms, and those with Pr, Nd or a noble gas.", "properties": {"work of separation": {"bar": "missed, with an error in a change of 1.18 J/m², against a bar of 0.45 and 1.44 for predicting no change", "least_change_taken_as_resolved": "1.45 J/m²"}, "contact potential": {"bar": "missed, with an error in a change of 0.41 eV, against a bar of 0.30 and 0.82 for predicting no change", "least_change_taken_as_resolved": "0.45 eV"}}}, "warnings": ["Nothing tests how far the two crystals would react in time, or whether this interface could be grown. Other faces, endings or oxygen contents can give very different values."], "caution": "Some of these results are doubtful; see the notes after them.", "substrate": {"formula": "ScSe", "space_group": "Fm-3m", "lattice_lengths_A": [5.454, 5.454, 5.454], "face": "(100)", "cells_in_the_ending": 1, "outer_planes_before_relaxing": "ScSe, ScSe at 2.7 Å", "on_the_relaxed_bare_face": "each element's outermost atom lies at a depth of 0.0 Å for Se and 0.5 Å for Sc", "bare_work_function_eV": 3.06}, "film": {"formula": "BaNb4O6", "space_group": "P4/mmm", "lattice_lengths_A": [4.181, 4.181, 8.195], "face": "(001)", "cells_in_the_ending": 1, "outer_planes_before_relaxing": "NbO₂, Nb₂O at 2.1 Å", "on_the_relaxed_bare_face": "each element's outermost atom lies at a depth of 0.0 Å for O, 0.1 Å for Nb and 6.1 Å for Ba", "note": "The lattice lengths are the unstrained crystal's, and the bare levels the strained film's.", "bare_work_function_eV": 3.5}, "fit": "4 cells of BaNb₄O₆(001) on 5 of ScSe(100), with [010] along [01-3], in 74.4 Å² and 138 atoms; the film is strained by +3.1% and +3.1% in the plane and −2.2% along its normal", "values": {"work_of_separation_J_per_m2": 1.6, "shortest_distance_across_A": 2.11, "contact_potential_eV": 0.44}, "standard_errors": {}, "definitions": {"work_of_separation_J_per_m2": "The energy to part the interface into two relaxed slabs, with the film still strained.", "shortest_distance_across_A": "The shortest distance between an atom of the substrate and one of the film.", "contact_potential_eV": "The film's work function less the substrate's, on the bare faces that join."}, "search": ["the learned potential PET-MAD, with D3's dispersion, relaxed 32 placings of 2 pairs of endings, and has a work of separation of 1.78 J/m² for this one", "ScSe ends, before relaxing and in one cell of its face, in ScSe, ScSe at 2.7 Å", "BaNb₄O₆ ends, before relaxing and in one cell of its face, in NbO₂, Nb₂O at 2.1 Å"], "other_endings": ["in the same DFT with BaNb₄O₆ ending in BaO, NbO₂ at 2.0 Å, which ranks 0.91 J/m² behind: contact potential −1.63 eV and work of separation 0.69 J/m², with a bare work function of 1.43 eV for BaNb₄O₆ and O–Sc nearest across (its joined cell's furthest atom, of Sc, moved 0.96 Å)"], "bonding": "shortest distance across 2.11 Å (O–Sc, the film's atom first); contacts within 1.17 times their covalent radii and 0.7 Å of both atoms' shortest: O–Sc 10.8 per nm² at 2.11–2.12 Å, Nb–Se 5.4 per nm² at 2.78 Å", "structure": {"cell_A": [[3.856, 7.713, 0.0], [-7.713, 3.856, 0.0], [0.0, 0.0, 40.96]], "symbols": "Sc Se Sc Se Sc Se Sc Se Sc Se Sc Se Sc Se Sc Se Sc Se Sc Se Sc Se Sc Se Sc Se Sc Se Sc Se Sc Se Sc Se Sc Se Sc Se Sc Se Sc Se Sc Se Sc Se Sc Se Sc Se Ba O O O Nb Nb Nb O Nb O O Ba O O O Nb Nb Nb O Nb O O Ba O O O Nb Nb Nb O Nb O O Ba O O O Nb Nb Nb O Nb O O Ba O O O Nb Nb Nb O Nb O O Ba O O O Nb Nb Nb O Nb O O Ba O O O Nb Nb Nb O Nb O O Ba O O O Nb Nb Nb O Nb O O", "substrate_atoms": 50, "positions_from_the_learned_potential_A": [[-3.86, 3.85, 7.06], [-1.93, 5.77, 6.7], [-1.93, 5.77, 9.48], [-3.86, 3.85, 9.62], [-3.86, 3.86, 12.27], [-1.93, 5.78, 12.27], [-1.93, 5.84, 14.93], [-3.82, 3.87, 15.05], [-3.76, 4.06, 18.02], [-1.91, 5.96, 17.64], [-3.86, 7.7, 7.06], [-1.93, 9.63, 6.7], [-1.93, 9.63, 9.48], [-3.86, 7.7, 9.62], [-3.86, 7.71, 12.27], [-1.93, 9.64, 12.27], [-1.87, 9.65, 14.93], [-3.87, 7.76, 15.06], [-4.08, 7.81, 18.02], [-1.76, 9.62, 17.64], [-3.86, 11.56, 7.06], [-5.79, 5.77, 6.7], [-5.79, 5.77, 9.48], [-3.86, 11.56, 9.62], [0.0, 0.0, 12.27], [-5.78, 5.78, 12.27], [-5.78, 5.79, 14.92], [-3.84, 11.54, 15.06], [-3.65, 11.46, 18.02], [-5.79, 5.78, 17.6], [-0.0, 3.85, 7.06], [1.93, 5.77, 6.7], [1.93, 5.77, 9.48], [-0.0, 3.85, 9.62], [-0.0, 3.86, 12.27], [1.93, 5.78, 12.27], [1.88, 5.78, 14.93], [-0.04, 3.85, 15.05], [-0.11, 3.64, 18.02], [1.75, 5.8, 17.64], [-0.0, 7.7, 7.06], [-1.93, 1.92, 6.7], [-1.93, 1.92, 9.48], [-0.0, 7.7, 9.62], [-0.0, 7.71, 12.27], [-1.93, 1.93, 12.27], [-1.92, 1.88, 14.93], [0.0, 7.72, 14.98], [-0.01, 7.7, 19.37], [-1.96, 1.76, 17.64], [-3.88, 9.63, 34.1], [-4.84, 2.86, 34.26], [-6.77, 3.85, 32.39], [-1.95, 8.66, 32.39], [-4.84, 2.88, 32.27], [-6.77, 3.84, 30.27], [-1.94, 8.68, 30.27], [-3.88, 9.63, 30.31], [-4.84, 2.88, 28.31], [-6.77, 3.84, 28.2], [-1.95, 8.66, 28.2], [-3.87, 9.63, 26.27], [-4.84, 2.88, 26.27], [-6.76, 3.87, 24.31], [-1.95, 8.67, 24.4], [-4.85, 2.89, 24.25], [-6.81, 3.87, 22.21], [-1.97, 8.65, 22.34], [-3.87, 9.63, 22.28], [-5.0, 2.78, 20.3], [-6.93, 3.79, 20.07], [-1.79, 8.46, 20.27], [-5.8, 5.77, 34.1], [-2.92, 6.72, 34.26], [-4.84, 7.7, 32.39], [-3.88, 4.8, 32.39], [-2.91, 6.73, 32.27], [-4.84, 7.7, 30.27], [-3.87, 4.82, 30.27], [-5.8, 5.77, 30.31], [-2.91, 6.73, 28.31], [-4.84, 7.7, 28.2], [-3.87, 4.81, 28.2], [-5.8, 5.77, 26.27], [-2.91, 6.73, 26.27], [-4.84, 7.68, 24.3], [-3.89, 4.81, 24.3], [-2.92, 6.72, 24.25], [-4.78, 7.66, 22.21], [-3.89, 4.79, 22.21], [-5.8, 5.77, 22.19], [-2.8, 6.57, 20.29], [-4.66, 7.75, 20.08], [-3.82, 4.63, 20.08], [-0.02, 7.7, 34.1], [-0.99, 0.94, 34.26], [-2.91, 1.92, 32.39], [1.91, 6.73, 32.39], [-0.98, 0.95, 32.27], [-2.91, 1.91, 30.27], [1.91, 6.75, 30.27], [-0.02, 7.7, 30.31], [-0.98, 0.95, 28.31], [-2.91, 1.91, 28.2], [1.91, 6.73, 28.2], [-0.02, 7.7, 26.27], [-0.98, 0.95, 26.27], [-2.91, 1.93, 24.4], [1.92, 6.73, 24.4], [-0.96, 0.97, 24.25], [-2.89, 1.92, 22.34], [1.94, 6.76, 22.34], [-0.02, 7.7, 22.36], [-1.08, 1.12, 20.29], [-3.11, 1.76, 20.28], [1.76, 6.94, 20.28], [-1.95, 3.85, 34.1], [0.94, 4.79, 34.26], [-0.98, 5.77, 32.39], [-0.02, 2.87, 32.39], [0.95, 4.81, 32.27], [-0.98, 5.77, 30.27], [-0.01, 2.89, 30.27], [-1.95, 3.84, 30.31], [0.95, 4.81, 28.31], [-0.98, 5.77, 28.2], [-0.02, 2.88, 28.2], [-1.95, 3.84, 26.27], [0.94, 4.8, 26.27], [-0.98, 5.76, 24.4], [0.01, 2.88, 24.3], [0.96, 4.79, 24.25], [-0.99, 5.76, 22.34], [0.0, 2.91, 22.21], [-1.94, 3.84, 22.28], [1.12, 4.91, 20.3], [-0.77, 5.93, 20.28], [-0.06, 3.06, 20.08]], "relaxed_positions_A": [[-3.86, 3.85, 7.06], [-1.93, 5.77, 6.7], [-1.93, 5.77, 9.48], [-3.86, 3.85, 9.62], [-3.86, 3.86, 12.27], [-1.93, 5.78, 12.27], [-1.94, 5.83, 15.0], [-3.83, 3.87, 15.06], [-3.77, 4.08, 18.01], [-1.87, 5.92, 17.68], [-3.86, 7.7, 7.06], [-1.93, 9.63, 6.7], [-1.93, 9.63, 9.48], [-3.86, 7.7, 9.62], [-3.86, 7.71, 12.27], [-1.93, 9.64, 12.27], [-1.88, 9.65, 15.0], [-3.87, 7.74, 15.06], [-4.1, 7.8, 18.01], [-1.79, 9.57, 17.68], [-3.86, 11.56, 7.06], [-5.79, 5.77, 6.7], [-5.79, 5.77, 9.48], [-3.86, 11.56, 9.62], [0.0, 0.0, 12.27], [-5.78, 5.78, 12.27], [-5.79, 5.78, 14.96], [-3.85, 11.54, 15.06], [-3.63, 11.48, 18.01], [-5.79, 5.78, 17.65], [-0.0, 3.85, 7.06], [1.93, 5.77, 6.7], [1.93, 5.77, 9.48], [-0.0, 3.85, 9.62], [0.0, 3.86, 12.27], [1.93, 5.78, 12.27], [1.88, 5.77, 15.0], [-0.03, 3.84, 15.06], [-0.09, 3.62, 18.01], [1.78, 5.85, 17.68], [-0.0, 7.7, 7.06], [-1.93, 1.92, 6.7], [-1.93, 1.92, 9.48], [-0.0, 7.7, 9.62], [0.0, 7.71, 12.27], [-1.93, 1.93, 12.27], [-1.92, 1.88, 15.0], [-0.0, 7.71, 15.0], [-0.01, 7.71, 19.36], [-2.0, 1.78, 17.68], [-3.86, 9.64, 34.08], [-4.83, 2.87, 34.24], [-6.75, 3.85, 32.37], [-1.94, 8.67, 32.37], [-4.83, 2.89, 32.26], [-6.76, 3.85, 30.26], [-1.93, 8.68, 30.26], [-3.87, 9.63, 30.29], [-4.83, 2.89, 28.3], [-6.76, 3.85, 28.18], [-1.93, 8.67, 28.18], [-3.86, 9.64, 26.26], [-4.83, 2.88, 26.26], [-6.76, 3.86, 24.28], [-1.95, 8.67, 24.38], [-4.85, 2.9, 24.21], [-6.77, 3.87, 22.19], [-1.95, 8.69, 22.33], [-3.86, 9.63, 22.21], [-5.05, 2.8, 20.22], [-6.99, 3.81, 20.06], [-1.76, 8.44, 20.3], [-5.79, 5.78, 34.08], [-2.91, 6.73, 34.24], [-4.83, 7.71, 32.37], [-3.87, 4.81, 32.37], [-2.9, 6.74, 32.26], [-4.83, 7.7, 30.26], [-3.86, 4.83, 30.26], [-5.79, 5.78, 30.29], [-2.9, 6.74, 28.3], [-4.83, 7.71, 28.18], [-3.86, 4.81, 28.18], [-5.79, 5.78, 26.26], [-2.9, 6.74, 26.26], [-4.83, 7.69, 24.28], [-3.88, 4.81, 24.28], [-2.91, 6.72, 24.2], [-4.82, 7.69, 22.19], [-3.88, 4.8, 22.19], [-5.79, 5.78, 22.11], [-2.81, 6.52, 20.22], [-4.59, 7.75, 20.06], [-3.82, 4.58, 20.06], [-0.01, 7.71, 34.08], [-0.98, 0.94, 34.24], [-2.9, 1.93, 32.37], [1.92, 6.74, 32.37], [-0.97, 0.96, 32.26], [-2.9, 1.92, 30.26], [1.93, 6.76, 30.26], [-0.01, 7.71, 30.29], [-0.97, 0.96, 28.3], [-2.9, 1.92, 28.18], [1.92, 6.74, 28.18], [-0.01, 7.71, 26.26], [-0.97, 0.96, 26.26], [-2.9, 1.93, 24.38], [1.93, 6.74, 24.38], [-0.96, 0.98, 24.2], [-2.88, 1.94, 22.33], [1.93, 6.72, 22.33], [-0.01, 7.71, 22.34], [-1.06, 1.18, 20.22], [-3.13, 1.75, 20.3], [1.75, 6.98, 20.3], [-1.94, 3.86, 34.08], [0.95, 4.8, 34.24], [-0.97, 5.78, 32.37], [-0.01, 2.88, 32.37], [0.96, 4.82, 32.26], [-0.97, 5.78, 30.26], [-0.0, 2.9, 30.26], [-1.94, 3.85, 30.29], [0.96, 4.81, 28.3], [-0.97, 5.78, 28.18], [-0.01, 2.89, 28.18], [-1.94, 3.85, 26.26], [0.96, 4.81, 26.26], [-0.97, 5.77, 24.38], [0.01, 2.89, 24.28], [0.98, 4.8, 24.2], [-1.0, 5.77, 22.33], [0.01, 2.89, 22.19], [-1.94, 3.85, 22.21], [1.18, 4.9, 20.22], [-0.74, 5.95, 20.3], [-0.05, 3.12, 20.06]], "largest_force_eV_per_A": 0.071}, "notes_on_the_results": {"warnings": ["The joined cell has rearranged, moving an atom of Sc in ScSe by 1.6 Å, and another search could end elsewhere."]}, "run_times": ["structure search with the learned potential PET-MAD and D3 (138 atoms): 218 s on 16 vCPUs (AMD EPYC).", "r²SCAN+rVV10 relaxation of a slab in our DFT code, 5 runs (50 to 138 atoms): 66 to 489 s each on 16 vCPUs (AMD EPYC, Intel Xeon).", "r²SCAN+rVV10 single point of a slab in our DFT code, 5 runs (50 to 138 atoms): 22 to 540 s each on 16 vCPUs (AMD EPYC, Intel Xeon)."]}